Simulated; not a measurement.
{"formula": "Zr2Cu2Si3", "space_group": "Cmcm", "property": "electric field gradients and quadrupole couplings", "method": {"name": "r²SCAN", "program": "dft", "known_error": "In our tests on 74 crystals, 83 quadrupole couplings of various elements lay typically 10% from the measured ones, and within 25% four times in five, though small ones can be far off."}, "notes": ["The gradients are for atoms at rest. Vzz is the tensor's principal value of largest size. A coupling is the size of eQVzz/h, for the isotope's tabulated quadrupole moment Q (Stone, IAEA, INDC(NDS)-0833, 2021). A site's number counts its element's sites in the structure's order."], "caution": "Some of these results are doubtful; see the notes after them.", "structure": {"cell": {"a": 3.854, "b": 16.925, "c": 6.527}, "sites": [["Zr", "4c", 0, 0.0501, 0.25], ["Zr", "4c", 0, 0.8475, 0.25], ["Cu", "8f", 0, 0.3106, 0.5607], ["Si", "4c", 0, 0.2229, 0.25], ["Si", "8f", 0, 0.4375, 0.068]], "relaxed_in": "r²SCAN", "starting_structure": "a calculated one from the Alexandria database"}, "values": {"sites": {"Zr1": {"Vzz_1e21_V_per_m2": 1.02, "asymmetry": 0.39, "isotope": "91Zr", "quadrupole_coupling_size_MHz": 4.36, "highest_NQR_line_MHz": 1.27}, "Zr2": {"Vzz_1e21_V_per_m2": 2.97, "asymmetry": 0.21, "isotope": "91Zr", "quadrupole_coupling_size_MHz": 12.7, "highest_NQR_line_MHz": 3.76}, "Cu": {"Vzz_1e21_V_per_m2": -1.87, "asymmetry": 0.42, "Vzz_axis": "towards a neighbouring Cu", "isotope": "63Cu", "quadrupole_coupling_size_MHz": 9.95, "highest_NQR_line_MHz": 5.12}, "Si1": {"Vzz_1e21_V_per_m2": 3.08, "asymmetry": 0.41}, "Si2": {"Vzz_1e21_V_per_m2": 1.34, "asymmetry": 0.75}}}, "ground_state": {"method": "r²SCAN", "program": "dft", "energy_above_hull_meV_per_atom": 46, "magnetic_order": "none"}, "notes_on_the_results": {"notes": ["By Löwdin's projections, Cu's d orbitals hold 9.68 electrons, and dxy + dx²−y² − (dxz + dyz)/2 − dz² is +0.02, with z along the axis of Vzz. These counts move charge from anions to cations, so they compare only between sites with like neighbours, and to about 0.03 electron. A positive imbalance makes Vzz more positive, but uneven p orbitals, which aren't counted, often outweigh it.", "At Zr1, Zr2, Si1 and Si2, a coarser mesh of k-points may change the gradient by up to a quarter, or by 0.04 × 10²¹ V/m² where it is small."]}, "run_times": {"this_property": ["r²SCAN single point with electric field gradients, 2 runs (14 atoms): 10 s (450 k-points) and 19 s (960 k-points) on 16 vCPUs (AMD EPYC).", "r²SCAN single point (14 atoms, 450 k-points): 14 s on 16 vCPUs (AMD EPYC).", "Together these used 11 vCPU-minutes."]}}